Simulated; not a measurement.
{"formula": "Rb2Pb3Br8", "space_group": "C2/m", "property": "refractive index and optical absorption", "method": {"name": "r²SCAN+rVV10 by independent particles, moved to HSE06's gap, without excitons, local fields, phonons or spin–orbit coupling", "program": "dft", "known_error": "In our tests on 54 crystals with direct gaps over 1.2 eV, it missed the refractive index measured below the gap by 3% on average, while Abbe numbers were about a quarter too high, and absorption near the edge was often only half the measured."}, "notes": ["If p, d or f levels of Pb form a band edge, spin–orbit coupling mixes them, which can brighten a weak or forbidden transition, though not one that parity forbids, and can shrink the spread between polarisations.", "The onsets share the error of HSE06's gap. In our tests on ten halides of Tl or Pb, HSE06 without spin–orbit coupling missed the measured gap by 0.3 eV on average, either way.", "In our tests on five halides of Tl or Pb, HSE06's gap with the coupling was 0.4 to 1.0 eV narrower than the measured one.", "Coordinates of k are in the reciprocal axes of the conventional cell.", "The remaining notes are on the crystal's structure and ground state.", "Without spin–orbit coupling, the gap in r²SCAN+rVV10 of a halide of Tl or Pb is typically about 10% too narrow.", "With spin–orbit coupling a gap in r²SCAN+rVV10 is usually too narrow, so it needn't be nearer the real one than the gap without."], "caution": "Some of these results are doubtful; see the notes after them.", "structure": {"cell": {"a": 16.451, "b": 8.817, "c": 7.657, "beta": 108.3}, "sites": [["Rb", "4i", 0.2642, 0, 0.8314], ["Pb", "2a", 0, 0, 0], ["Pb", "4h", 0, 0.259, 0.5], ["Br", "4i", 0.1108, 0, 0.403], ["Br", "4i", 0.3827, 0, 0.542], ["Br", "8j", 0.1095, 0.236, 0.898]], "relaxed_in": "r²SCAN+rVV10", "starting_structure": "a calculated one from the Open Quantum Materials Database"}, "values": {"refractive_index_at_long_wavelengths": 1.91, "electronic_permittivity": 3.66, "refractive_index_at_589_nm": 1.98, "refractive_index_at_589_nm_by_polarisation": {"along a": 1.97, "perpendicular to the ab plane": 1.99, "along b": 2.0}, "birefringence_at_long_wavelengths": 0.019, "birefringence_at_589_nm": 0.024, "abbe_number": 18, "onset_of_direct_absorption_at_1_per_μm_eV": 4.19, "onset_above_band_gap_eV": 0.32, "onset_of_direct_absorption_at_10_per_μm_eV": 4.65, "direct_absorption_at_589_nm_per_μm": 0, "efficiency_of_an_ideal_solar_cell_0.5_μm_thick_by_direct_absorption_percent": 0.0}, "ground_state": {"method": "r²SCAN+rVV10", "program": "dft", "energy_above_hull_meV_per_atom": 57, "magnetic_order": "none"}, "notes_on_the_results": {"notes": ["Every transition is moved up by 0.49 eV, which makes the least direct gap 3.96 eV, as in HSE06. The band gap in HSE06 is 3.87 eV, and without phonons nothing is absorbed between the two.", "The transition across r²SCAN+rVV10's least direct gap, at the zone-boundary point k = (1, 0, 0), is weak: its Kane energy 2|p|²/m is 0.14 eV, as a mean over polarisations. The first transition at that point whose mean Kane energy is 1 eV or more lies 0.83 eV higher.", "Some polarisation reaches 1 per μm at 4.14 eV, and at 4.45 eV all of them do, a spread of 0.31 eV. The first polarisation lies at 7° from a and the last along b, 90° apart.", "Up to 11 eV, the mean ε₂, smoothed by 0.1 eV, has peaks of 8.6 at 5.8 eV and 2.9 at 9.8 eV.", "Spin–orbit coupling, which is left out, narrows the least direct gap by 0.51 eV, and may move the onsets by as much."]}, "run_times": {"this_property": ["HSE06 single point with band energies (13 atoms, 12 k-points, bands at 6 k-points): 23 s on 16 vCPUs (Intel Xeon).", "r²SCAN+rVV10 single point with independent-particle optics (13 atoms, 48 k-points, 24-point k-mesh for the optics, 146 bands, k·p interpolation between the k-points): 1.9 min on 4 vCPUs (Intel Xeon).", "r²SCAN+rVV10 single point with independent-particle optics (13 atoms, 48 k-points, 1 k-point for the optics, 35 empty bands): 67 s on 4 vCPUs (Intel Xeon).", "Together these used 18 vCPU-minutes."]}}